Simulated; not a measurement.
{"defect": "N in place of O", "place": "1.9 Å from the electrode's outer plane at interface 1", "stack": "orthorhombic Hf₀.₅Zr₀.₅O₂ between W(001) electrodes", "series": ["N in place of O, in a stack of orthorhombic Hf₀.₅Zr₀.₅O₂ between W(001) electrodes, by its depth", "Impurities in place of O at interface 1, in a stack of orthorhombic Hf₀.₅Zr₀.₅O₂ between W(001) electrodes, by the element", "N in place of O at the interface, for orthorhombic Hf₀.₅Zr₀.₅O₂ between electrodes, by the electrode"], "model": "The clean cell has 258 atoms and an area of 133 Å², with sides of 11.4 and 11.7 Å. It repeats the electrode and the oxide with no vacuum, so it's a shorted capacitor with two interfaces, whose outer planes of metal are 18.3 Å apart. The electrode is 6 atomic planes of bcc W(001). It's strained by +3.0% and −1.2% in the plane, to fit the oxide, which has r²SCAN's lattice. The oxide has its exact formula, with no further oxygen for the electrode. Its interior is polarised across the layers, from interface 2 towards interface 1, and its planes of Hf and Zr alternate. From interface 1 to 2, its planes of 10 cations have 10, 20, 20, 20, 20, 18 and 12 O atoms before, between and after them. At interface 2 the electrode has drawn O outwards, so that the oxide's outer layers there are rebuilt and have O vacancies of their own. The learned potential PET-MAD annealed its faces from 2200 K, with springs that kept the electrode whole and the layers from mixing. r²SCAN took the lowest of 3 such stacks, tried 14 local disturbances on it (none of the last round lowered it by over 0.06 eV), and relaxed its atoms and period. It is one model, and a real interface has many structures.", "method": "Plane-wave PAW DFT, with waves that fade out about a cutoff of 510 eV and end at 561, a shifted 2×2×1 k-mesh and 0.2 eV of Gaussian smearing, extrapolated to none. The meta-GGA r²SCAN relaxed all the atoms. The screened hybrid HSE06, the meta-GGA LAK and the GGA PBEsol are single points on its structures. Each functional's last run had a search for lower electronic states, and a free spin unless a note says otherwise. A hybrid gives the oxide the widest gap of these, and is the least suited to the metal. The learned potential PET-MAD relaxed 14 starts at this site. r²SCAN relaxed 3 of the resulting forms. Before r²SCAN's lowest form was chosen, another learned potential relaxed 64 distortions of the best so far, and r²SCAN relaxed 2 of the new forms that it gave. The lattice is the clean stack's. Every formation energy includes r²SCAN's step to a 4×4×1 mesh, which is +0.00 eV. The oxide's band edges are its bulk's in the same functional, lined up by the potential at its inner atoms. The cell is neutral, so any charge on the defect comes from the electrodes, whose Fermi level sets it. Every value is for this cell's 7.5 × 10¹³ defects per cm², with no correction to a lone defect. Inside the oxide that density favours smaller charges, lowers a positive defect's levels and raises a negative one's. No value has vibrations or temperature.", "known_errors": "Against 10 measured barriers for electrons, in stacks with stoichiometric interfaces, HSE06 was 1.34 eV off on average (42% of their size), mostly too low. That failed our check, as it did no better between like cases than predicting no change. Against 8 measured barriers for electrons, in stacks with oxidised interfaces, HSE06 was 0.80 eV off on average (25% of their size), mostly too low. That failed our check, as it did no better between like cases than predicting no change. A defect's shift of the barrier had the measured sign in 9 of 9 cases in HSE06, as a median over sites, though 7 of those medians were under 0.1 eV. No formation energy or size of a shift was checked. Where this model's barriers differ from a real gate's, a defect inside the oxide can take another charge there, and its energy differs by about its charge times that. In r²SCAN, doubling the cell's area (at one k-point) lowered the formation energies of charged defects inside the oxide by 0.07 to 0.21 eV in HfO₂ (four cases, averaging 3.5% of their mean size) and by 0.4 to 0.5 eV in SiO₂ (three, 23%). It moved two in amorphous Al₂O₃ by −0.1 and +0.7 eV, the second of which had rebuilt the small cell's glass, and two at an interface by up to 0.06 eV. A harder search, from other random starts, agreed within 0.02 eV in 22 of 23 sampled cases, and lowered one O vacancy in a glass by 1.4 eV (23%). Both used only PET-MAD. Further starts from another learned potential lowered 5 of 50 cases by over 0.1 eV, by a median of 0.4 eV (19%) and up to 4.8, and the method says whether this case had those. No search annealed, so a lower form can still be missed, above all in a glass.", "notes": ["In PBEsol the oxide's inner atoms hold a little charge at the Fermi level, in the tails of the electrode's states or in states of their own."], "conventions": "A formation energy exchanges atoms with N₂ molecules and O₂ molecules. Edges and peaks count from the Fermi level, and the near atoms' places from the defect, with z rising through the oxide from interface 1 to 2. The barrier runs from the Fermi level to the oxide's conduction edge. The bands' shift fades towards a far electrode because the two are shorted. The barrier's shift follows that of the bands back to the nearer interface, and a positive one raises the electrode's effective work function. A peak is one in the density of Kohn–Sham states on the oxide's atoms near the defect, between −5 and +2.8 eV, and isn't a charge transition level. An orbital of both spins that lay wholly on those atoms would count as two states.", "the_site_in_the_clean_stack_in_r²SCAN": [{"atom": "O82", "bonds_angstrom": ["W 2.03", "Hf 2.07", "Hf 2.15"], "bader_charge": -1.34}], "formation_energy_eV": {"HSE06": 2.76, "LAK": 2.85, "r²SCAN": 2.76, "PBEsol": 2.64}, "electron_barrier_of_the_clean_interface_eV": {"HSE06": 1.09, "LAK": 0.78, "r²SCAN": 0.76, "PBEsol": 0.59}, "shift_of_that_barrier_eV": {"HSE06": 0.07, "LAK": 0.07, "r²SCAN": 0.07, "PBEsol": 0.06}, "agreement_of_the_functionals": {"formation_energy": "the same sign in all, with a spread of 0.21 eV, or 8% of its mean size", "shift_of_the_barrier": "the same sign in all, with a spread of 0.01 eV, or 15% of its mean size"}, "relaxed_structure": {"r²SCAN": {"bonds_angstrom": {"N259": {"W75": 1.91, "Hf92": 2.1, "Hf93": 2.16}}, "largest_move_of_a_host_atom_angstrom": {"within 5 Å": 0.07, "beyond": 0.03}, "near_atoms_angstrom": {"N259": [0.0, 0.0, 0.0], "W75": [-0.06, 0.35, -1.87], "Hf92": [-0.63, 1.86, 0.72], "Hf93": [0.19, -2.07, 0.57], "O111": [-0.41, 0.78, 2.63], "O102": [1.77, -1.21, 1.8], "O81": [-1.75, -2.46, -0.04], "O99": [-2.57, 1.25, 1.58], "O112": [-0.9, -2.03, 2.42], "O114": [1.24, 2.47, 1.83], "Zr123": [1.53, 0.53, 3.08], "W69": [-1.8, -2.3, -2.05], "Zr122": [-2.02, -0.47, 3.01], "W66": [2.77, -1.43, -1.97], "O107": [3.23, 0.91, 1.89], "O83": [-1.69, 3.45, -0.35], "W76": [-2.67, 2.18, -1.84]}}}, "other_minima_without_the_electronic_search": {"r²SCAN": [{"eV_higher": 0.25, "bonded_to": "two Hf and two W"}, {"eV_higher": 0.45, "bonded_to": "two W and one Hf"}, {"eV_higher": 0.54, "bonded_to": "two Hf and one W"}, {"eV_higher": 1.81, "bonded_to": "five W"}]}, "electrons": {"HSE06": {"oxide_edges_nearest_the_defect_in_the_clean_stack_eV": {"valence": -4.48, "conduction": 1.09}, "those_edges_as_the_layer_of_defects_shifts_them_eV": {"valence": -4.42, "conduction": 1.14}, "peaks_that_it_adds_in_that_gap": "none found", "bader_electrons_gained_by_the_electrode": -0.22, "bader_charges": {"N259": -1.65, "W75": 0.46, "Hf92": 2.46, "Hf93": 2.61}, "their_changes_from_the_clean_stack": {"W75": 0.23, "Hf92": 0.01, "Hf93": -0.03}, "spin_on_the_near_atoms_muB": 0.0, "shift_of_the_oxide's_bands_eV_by_distance_from_that_interface": {"4 Å": 0.05, "7 Å": 0.05, "9 Å": 0.04, "12 Å": 0.03, "14 Å": 0.02}}, "LAK": {"oxide_edges_nearest_the_defect_in_the_clean_stack_eV": {"valence": -3.8, "conduction": 0.78}, "those_edges_as_the_layer_of_defects_shifts_them_eV": {"valence": -3.75, "conduction": 0.83}, "peaks_that_it_adds_in_that_gap": "none found", "bader_electrons_gained_by_the_electrode": -0.23, "bader_charges": {"N259": -1.67, "W75": 0.48, "Hf92": 2.47, "Hf93": 2.62}, "their_changes_from_the_clean_stack": {"W75": 0.26, "Hf92": 0.01, "Hf93": -0.03}, "spin_on_the_near_atoms_muB": 0.0, "shift_of_the_oxide's_bands_eV_by_distance_from_that_interface": {"4 Å": 0.05, "7 Å": 0.05, "9 Å": 0.04, "12 Å": 0.03, "14 Å": 0.02}}, "r²SCAN": {"oxide_edges_nearest_the_defect_in_the_clean_stack_eV": {"valence": -3.69, "conduction": 0.76}, "those_edges_as_the_layer_of_defects_shifts_them_eV": {"valence": -3.65, "conduction": 0.81}, "peaks_that_it_adds_in_that_gap": "none found", "bader_electrons_gained_by_the_electrode": -0.22, "bader_charges": {"N259": -1.61, "W75": 0.45, "Hf92": 2.41, "Hf93": 2.56}, "their_changes_from_the_clean_stack": {"W75": 0.22, "Hf92": 0.01, "Hf93": -0.03}, "spin_on_the_near_atoms_muB": 0.0, "shift_of_the_oxide's_bands_eV_by_distance_from_that_interface": {"4 Å": 0.05, "7 Å": 0.04, "9 Å": 0.04, "12 Å": 0.03, "14 Å": 0.02}}, "PBEsol": {"oxide_edges_nearest_the_defect_in_the_clean_stack_eV": {"valence": -3.28, "conduction": 0.59}, "those_edges_as_the_layer_of_defects_shifts_them_eV": {"valence": -3.25, "conduction": 0.63}, "peaks_that_it_adds_in_that_gap": "none found", "bader_electrons_gained_by_the_electrode": -0.19, "bader_charges": {"N259": -1.52, "W75": 0.43, "Hf92": 2.29, "Hf93": 2.44}, "their_changes_from_the_clean_stack": {"W75": 0.19, "Hf92": 0.0, "Hf93": -0.03}, "spin_on_the_near_atoms_muB": 0.0, "shift_of_the_oxide's_bands_eV_by_distance_from_that_interface": {"4 Å": 0.04, "7 Å": 0.04, "9 Å": 0.04, "12 Å": 0.03, "14 Å": 0.02}}}, "run_times": ["search of the defect's forms with the learned potential PET-MAD (258 atoms): 296 s on 16 vCPUs (AMD EPYC).", "relaxation with r²SCAN, 6 runs (258 atoms): 137 to 988 s each on 16 vCPUs (AMD EPYC, Intel Xeon).", "single point with r²SCAN, 4 runs (258 atoms): 299 to 1,818 s each on 32 vCPUs (AMD EPYC, Intel Xeon).", "relaxations with a learned potential, and not DFT (258 atoms): 12 s on one shared H100.", "single point with HSE06 (258 atoms): 244 s on one H100.", "single point with HSE06 (258 atoms): 284 s on one H200.", "single point with LAK, 2 runs (258 atoms): 1,555 to 1,916 s each on 32 vCPUs (AMD EPYC).", "single point with PBEsol, 2 runs (258 atoms): 696 to 700 s each on 32 vCPUs (AMD EPYC)."]}